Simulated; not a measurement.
{"formula": "ZrFeSn", "space_group": "P-62m", "property": "altermagnetism and spin splitting", "method": {"name": "r²SCAN", "program": "dft", "known_error": "Its classing of a given order agreed with a second analysis for all 137 antiferromagnets in our tests, so it is as sure as the calculated order and structure."}, "notes": ["The values leave out spin–orbit coupling.", "The remaining notes are on the crystal's structure and ground state.", "r²SCAN puts the magnetic metals Cr, Fe and Co too low in energy beside many of their compounds, so one that has been made can seem unstable, most of all where that element is among its competing phases.", "r²SCAN can give a metal moments that are too large, or that the real one lacks, and can choose the wrong order."], "caution": "The crystal's structure or ground state is in some doubt; see the notes after the results.", "values": {"is_altermagnet": false, "largest_spin_moment_within_a_sphere_μB": 2.31}, "structure": {"cell": {"a": 7.355, "c": 3.497}, "sites": [["Zr", "3f", 0.3886, 0, 0], ["Fe", "1a", 0, 0, 0], ["Fe", "2d", "1/3", "2/3", 0.5], ["Sn", "3g", 0.7263, 0, 0.5]], "relaxed_in": "r²SCAN", "starting_structure": "a calculated one from the Alexandria database"}, "ground_state": {"method": "r²SCAN", "program": "dft", "energy_above_hull_meV_per_atom": 142, "magnetic_order": "antiferromagnetic", "kind_of_order_is_decided_in_this_method": false}, "notes_on_the_results": {"notes": ["In the calculated order, spins are parallel out to 3.50 Å, and opposed in 2/3 of the Fe2–Fe2 pairs at 4.25 Å and in 2/3 of the Fe1–Fe2 pairs at 4.59 Å. An element's sites are numbered as they come in the structure. The real crystal's pattern can be another.", "It isn't an altermagnet, since a translation takes one spin's atoms to the other's, which makes the two spins' bands the same at every k-point. None of the orders that were searched is one.", "The remaining notes are on the crystal's structure and ground state.", "Another structure of this formula, one built by analogy with a form of ZrFeSi, in space group Pnma, lies 49 meV per atom below the crystal.", "The magnetic order is undecided, since the lowest states are too close to rank with confidence.", "In its magnetic order, a distortion shifts atoms by up to 0.04 Å, which is averaged out in the structure that is given."]}}